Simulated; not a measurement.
{"material": "amorphous SiO₂/largely crystalline HfO₂ with an oxide layer of 50% Tm and 50% Y", "family": "dipole layers between amorphous silica and largely crystalline hafnia", "design": {"dopant": "Y", "codopant": "Tm", "share": 50}, "added_cations_1e14_per_cm2": {"Tm": 3.63, "Y": 3.63}, "method": "Learned potentials made this structure. NEP89 quenched the two films, and PET-MAD relaxed them, and then, with every mass set to 25 u, melted the middle of the stack at 5000 K, held it at 3200 K for 4.5 ps, cooled it to 1400 K in 9 ps and then to 100 K, and relaxed it. r²SCAN in our DFT code at 500 eV (PAW, Γ point, dipole correction) then relaxed it for up to 12 steps, towards 0.12 eV/Å. Atoms tagged 0 stayed where the potentials put them, and those tagged 2 moved as one body. The undoped stacks' and crystalline oxides' values were calculated beforehand in our DFT code, with the same PAW files. A threshold shift is the vacuum step of a blank, which is the same stack with a layer of HfO₂, less this stack's. The learned potential is poor for open 4f shells, so it melted Lu in place of Tm, and only the DFT relaxation tells the two apart. There Tm is trivalent, with its 4f electrons held in the core, so their levels are left out of the gap.", "check_against_measurements": "This method missed its check: for six elements, differences between mean shifts were 0.32 V off, where 0.25 was allowed and predicting no change gives 0.44. That supports a large change's direction, and not its size. The other quantities are unchecked. No measured shift was compared for Tm. Measured with Y alone, in other stacks: −0.14 V for 0.1 nm of its oxide, and −0.22 V for 0.7 nm (Zheng et al., IEEE Transactions on Electron Devices, 2022).", "limits": "There is no silicon channel, gate metal or fixed charge, and the layer was put at the interface by hand. The potentials have no explicit long-range electrostatics. PET-MAD's energies favour large dipoles more than r²SCAN's do, so it probably exaggerates differences between layers. The slab's free faces can set its gap. The melt's height is fixed by an assumed volume for each oxide, which the added thickness mostly repeats.", "note": "This is one small glass. Its step scatters from glass to glass by 0.6 to 1.2 V, depending on the layer, so only the mean of many is a prediction. A state's shares are as our DFT code divides it among the atoms, and another division would give other shares.", "caution": "Some of these results are doubtful; see the notes after them.", "zero_of_the_shifts": "The blank only adds HfO₂ to HfO₂, which should shift nothing, yet its vacuum step lies 0.26 ± 0.05 V from that of the stack with no layer, for an unknown cause. So the zero of these shifts is unsure by about that much, and those from the blank were mostly more negative than the measured ones.", "threshold_shift_of_all_cells_V": {"mean": -0.305, "standard_error": 0.077, "cells": 127, "mean_from_the_stack_with_no_layer": -0.043}, "r2SCAN": {"vacuum_step_hafnia_less_silica_eV": -0.009, "slab_gap_eV": 3.971, "highest_filled_state_shares": {"Si": 0.0, "O": 0.95, "Hf": 0.05, "Tm": 0.0, "Y": 0.0}, "lowest_empty_state_shares": {"Si": 0.18, "O": 0.68, "Hf": 0.02, "Tm": 0.02, "Y": 0.1}, "threshold_shift_V": -2.013, "largest_force_left_eV_per_angstrom": 0.091, "dopants": {"Tm": {"effective_coordination_number": 5.35, "oxygen_bond_angstrom": 2.211, "share_of_its_oxygens_on_Si": 0.58, "share_of_its_oxygens_on_Hf": 0.47}, "Y": {"effective_coordination_number": 5.16, "oxygen_bond_angstrom": 2.245, "share_of_its_oxygens_on_Si": 0.45, "share_of_its_oxygens_on_Hf": 0.64}}, "Si_O_Si_bridges": 40, "oxygens_on_one_Si": 16, "O_O_bonds": 0}, "structure_from_the_learned_potentials": {"cell_angstrom": [10.5, 10.5, 29.0], "elements": "Si O O Si O O Si O O O O O O O O O O O Si Si O Si O O O O Si Si O O Si O O Si Si O Si O Si Si O O O O Si Si O O O O O O O Si Si O O O Si Si Si O O Si O O O Si O O O Si O Hf Hf O Hf O O O Hf O O Hf O O O O O O Hf Hf Hf O O O O Hf O Hf Hf O O Hf Hf O O Hf O Hf Hf O Hf O Hf O Hf O O O O O Hf O O Hf O O O Hf O O O O O O O O O O O Hf O Hf O O Tm O O Tm O Y O Y Tm O O Tm O O Y O O Y", "tags": "11011001011100100110111101100100010001010000011110010010001101101000101011122212211221222112121122221112122112222112111122112212112121122122111211111111111111111111", "positions_angstrom": [[4.176, 9.82, 11.449], [3.817, 6.66, 9.74], [6.627, 9.704, 5.346], [1.225, 9.824, 11.999], [4.743, 5.953, 14.31], [6.718, 4.893, 7.54], [4.509, 2.993, 8.253], [5.897, 2.876, 9.048], [7.6, 8.615, 7.637], [0.78, 9.853, 10.372], [5.631, 6.031, 11.739], [2.796, 10.309, 12.168], [5.556, 5.339, 5.202], [1.045, 4.351, 5.863], [4.094, 9.91, 9.852], [8.348, 3.036, 8.203], [1.243, 9.675, 5.477], [7.517, 4.532, 10.177], [9.604, 6.142, 10.24], [0.204, 8.68, 6.253], [7.963, 10.406, 12.998], [6.63, 0.845, 12.846], [1.613, 5.113, 13.023], [8.442, 6.746, 9.272], [4.457, 6.346, 7.322], [5.387, 0.1, 12.105], [5.016, 7.145, 10.751], [7.862, 9.688, 6.422], [9.864, 2.401, 6.166], [10.279, 4.92, 9.495], [4.021, 10.445, 8.362], [7.293, 3.114, 5.754], [2.915, 6.08, 5.229], [0.509, 3.505, 9.748], [3.371, 5.82, 8.385], [4.822, 3.277, 6.673], [7.117, 3.914, 8.783], [8.833, 9.222, 9.777], [1.555, 5.878, 6.119], [5.171, 5.082, 13.038], [3.652, 4.265, 8.802], [3.831, 10.454, 5.242], [1.917, 5.953, 7.7], [3.85, 1.557, 8.452], [6.113, 4.17, 6.201], [2.39, 3.918, 12.2], [6.238, 7.957, 9.943], [9.323, 5.872, 11.823], [3.991, 4.179, 12.336], [1.891, 1.73, 6.095], [5.171, 9.845, 7.381], [1.835, 3.76, 10.675], [8.015, 0.734, 6.911], [0.844, 2.901, 6.599], [0.516, 8.388, 16.029], [9.223, 9.119, 5.744], [2.683, 10.059, 7.527], [0.941, 3.118, 8.213], [10.47, 8.79, 9.44], [7.647, 8.123, 9.159], [2.395, 0.167, 6.04], [0.221, 7.364, 10.129], [0.363, 9.038, 17.513], [8.362, 2.306, 6.732], [1.935, 2.652, 13.087], [4.749, 7.971, 5.323], [0.517, 7.113, 5.861], [4.431, 6.442, 5.708], [7.226, 1.892, 11.71], [0.293, 8.938, 7.86], [9.961, 2.569, 10.573], [5.069, 9.499, 5.782], [4.793, 7.692, 20.198], [8.483, 0.756, 18.271], [0.8, 2.026, 19.63], [3.655, 9.108, 21.978], [4.772, 7.359, 22.267], [6.138, 0.356, 23.74], [0.638, 9.798, 15.198], [3.654, 5.613, 21.979], [4.77, 0.358, 22.264], [7.65, 2.165, 19.297], [8.44, 9.299, 18.991], [7.436, 9.102, 23.368], [3.655, 2.11, 21.977], [4.881, 5.24, 17.192], [8.906, 5.605, 21.979], [6.182, 2.102, 21.781], [8.58, 0.352, 23.79], [6.487, 4.166, 13.465], [9.042, 5.706, 16.377], [2.187, 9.106, 23.372], [3.298, 9.171, 19.659], [3.331, 3.86, 23.791], [0.138, 3.876, 20.048], [10.037, 7.245, 20.207], [8.58, 3.851, 23.789], [4.77, 3.861, 22.265], [8.585, 7.354, 23.796], [7.432, 2.101, 23.366], [5.727, 1.923, 19.448], [6.085, 1.357, 14.3], [10.34, 5.832, 17.866], [2.185, 2.108, 23.367], [5.576, 6.771, 16.005], [0.889, 3.859, 23.741], [8.907, 9.102, 21.978], [6.364, 8.886, 19.214], [4.955, 8.599, 15.337], [10.024, 7.354, 22.27], [10.02, 3.853, 22.266], [0.936, 9.097, 21.788], [7.435, 5.603, 23.368], [4.427, 9.186, 18.079], [0.101, 9.026, 19.536], [3.336, 7.361, 23.798], [3.512, 3.723, 17.567], [1.858, 7.584, 15.594], [4.933, 3.687, 19.991], [6.47, 0.138, 18.186], [6.183, 9.1, 21.784], [6.143, 7.354, 23.741], [1.136, 3.546, 14.682], [8.085, 1.107, 16.17], [6.139, 3.857, 23.739], [2.184, 5.609, 23.371], [8.793, 2.652, 13.86], [0.932, 2.102, 21.783], [1.809, 10.452, 19.27], [7.388, 2.807, 15.188], [6.183, 5.604, 21.783], [6.393, 7.271, 18.111], [0.933, 5.602, 21.785], [9.99, 0.435, 20.184], [1.268, 8.423, 12.778], [3.331, 0.36, 23.79], [8.904, 2.101, 21.975], [1.899, 7.745, 19.481], [0.893, 7.353, 23.746], [0.889, 0.358, 23.74], [7.972, 4.034, 16.554], [0.928, 5.774, 19.513], [2.618, 3.834, 15.866], [10.021, 0.353, 22.266], [10.166, 4.962, 14.896], [9.779, 7.541, 15.442], [8.089, 3.887, 12.045], [2.776, 5.113, 18.909], [4.788, 0.232, 20.186], [9.57, 0.604, 14.507], [4.327, 8.237, 11.769], [0.192, 6.629, 13.491], [7.388, 6.51, 15.559], [5.2, 0.112, 16.37], [3.001, 8.953, 14.507], [0.12, 0.338, 12.569], [0.491, 1.89, 15.438], [1.5, 0.663, 16.9], [4.983, 2.248, 17.536], [10.286, 1.555, 17.958], [9.029, 0.706, 11.105], [2.278, 2.308, 18.325], [3.182, 0.153, 15.713], [5.08, 5.757, 19.31]]}, "structure_after_r2SCAN": {"cell_angstrom": [10.5, 10.5, 29.0], "elements": "Si O O Si O O Si O O O O O O O O O O O Si Si O Si O O O O Si Si O O Si O O Si Si O Si O Si Si O O O O Si Si O O O O O O O Si Si O O O Si Si Si O O Si O O O Si O O O Si O Hf Hf O Hf O O O Hf O O Hf O O O O O O Hf Hf Hf O O O O Hf O Hf Hf O O Hf Hf O O Hf O Hf Hf O Hf O Hf O Hf O O O O O Hf O O Hf O O O Hf O O O O O O O O O O O Hf O Hf O O Tm O O Tm O Y O Y Tm O O Tm O O Y O O Y", "tags": "11011001011100100110111101100100010001010000011110010010001101101000101011122212211221222112121122221112122112222112111122112212112121122122111211111111111111111111", "positions_angstrom": [[4.135, 9.862, 11.383], [3.804, 6.69, 9.726], [6.627, 9.704, 5.346], [1.197, 9.962, 11.896], [4.627, 6.028, 14.16], [6.718, 4.893, 7.54], [4.509, 2.993, 8.253], [5.903, 2.872, 9.031], [7.6, 8.615, 7.637], [0.763, 9.968, 10.271], [5.658, 6.099, 11.677], [2.775, 10.431, 12.074], [5.556, 5.339, 5.202], [1.045, 4.351, 5.863], [4.002, 9.808, 9.793], [8.348, 3.036, 8.203], [1.243, 9.675, 5.477], [7.531, 4.582, 10.138], [9.606, 6.19, 10.166], [0.204, 8.68, 6.253], [7.893, 10.495, 12.822], [6.574, 0.953, 12.653], [1.655, 5.169, 12.863], [8.429, 6.799, 9.238], [4.457, 6.346, 7.322], [5.384, 0.19, 11.854], [4.995, 7.21, 10.733], [7.862, 9.688, 6.422], [9.864, 2.401, 6.166], [10.296, 5.005, 9.377], [4.021, 10.445, 8.362], [7.293, 3.114, 5.754], [2.915, 6.08, 5.229], [0.499, 3.593, 9.714], [3.371, 5.82, 8.385], [4.822, 3.277, 6.673], [7.117, 3.914, 8.783], [8.816, 9.277, 9.758], [1.555, 5.878, 6.119], [5.144, 5.144, 12.942], [3.652, 4.265, 8.802], [3.831, 10.454, 5.242], [1.917, 5.953, 7.7], [3.85, 1.557, 8.452], [6.113, 4.17, 6.201], [2.43, 3.966, 12.079], [6.216, 8.034, 9.932], [9.334, 5.909, 11.733], [4.03, 4.21, 12.184], [1.891, 1.73, 6.095], [5.171, 9.845, 7.381], [1.856, 3.84, 10.563], [8.015, 0.734, 6.911], [0.844, 2.901, 6.599], [0.397, 8.425, 15.789], [9.223, 9.119, 5.744], [2.683, 10.059, 7.527], [0.941, 3.118, 8.213], [10.449, 8.846, 9.428], [7.632, 8.169, 9.168], [2.395, 0.167, 6.04], [0.209, 7.43, 10.121], [0.175, 9.071, 17.256], [8.362, 2.306, 6.732], [1.96, 2.686, 12.925], [4.749, 7.971, 5.323], [0.517, 7.113, 5.861], [4.431, 6.442, 5.708], [7.199, 2.016, 11.559], [0.293, 8.938, 7.86], [9.941, 2.727, 10.591], [5.069, 9.499, 5.782], [4.547, 7.785, 19.889], [8.31, 0.846, 18.081], [0.592, 2.141, 19.312], [3.381, 9.2, 21.652], [4.499, 7.452, 21.941], [5.864, 0.449, 23.413], [0.573, 9.838, 14.982], [3.38, 5.705, 21.653], [4.496, 0.451, 21.938], [7.449, 2.303, 19.014], [8.209, 9.371, 18.745], [7.162, 9.194, 23.042], [3.381, 2.203, 21.651], [4.768, 5.316, 16.967], [8.632, 5.698, 21.653], [5.908, 2.195, 21.455], [8.306, 0.445, 23.464], [6.448, 4.24, 13.405], [8.938, 5.766, 16.063], [1.914, 9.199, 23.046], [3.07, 9.258, 19.346], [3.057, 3.952, 23.465], [-0.084, 3.976, 19.715], [9.793, 7.314, 19.882], [8.306, 3.943, 23.462], [4.496, 3.953, 21.939], [8.311, 7.446, 23.47], [7.159, 2.194, 23.039], [5.532, 2.015, 19.154], [5.956, 1.441, 14.074], [10.225, 5.953, 17.53], [1.911, 2.201, 23.041], [5.477, 6.891, 15.843], [0.615, 3.951, 23.415], [8.633, 9.194, 21.652], [6.135, 9.012, 18.992], [4.897, 8.705, 15.117], [9.75, 7.446, 21.944], [9.746, 3.946, 21.939], [0.662, 9.19, 21.462], [7.162, 5.695, 23.042], [4.215, 9.298, 17.782], [-0.128, 9.096, 19.265], [3.063, 7.453, 23.472], [3.36, 3.837, 17.346], [1.738, 7.609, 15.356], [4.674, 3.762, 19.66], [6.282, 0.258, 17.979], [5.91, 9.192, 21.458], [5.869, 7.446, 23.415], [1.024, 3.572, 14.457], [7.886, 1.132, 15.972], [5.865, 3.949, 23.413], [1.911, 5.701, 23.045], [8.677, 2.653, 13.754], [0.658, 2.195, 21.457], [1.579, 10.546, 18.981], [7.238, 2.87, 15.056], [5.909, 5.696, 21.457], [6.191, 7.406, 17.863], [0.659, 5.695, 21.459], [9.735, 0.546, 19.851], [1.264, 8.529, 12.594], [3.057, 0.452, 23.463], [8.631, 2.194, 21.649], [1.675, 7.83, 19.216], [0.62, 7.446, 23.42], [0.616, 0.451, 23.414], [7.891, 4.108, 16.363], [0.743, 5.869, 19.22], [2.438, 4.0, 15.661], [9.747, 0.445, 21.94], [10.029, 4.992, 14.564], [9.676, 7.605, 15.129], [8.129, 3.99, 12.037], [2.599, 5.241, 18.639], [4.551, 0.323, 19.872], [9.429, 0.628, 14.394], [4.296, 8.294, 11.772], [0.255, 6.702, 13.314], [7.272, 6.611, 15.349], [5.105, 0.227, 16.101], [2.936, 9.002, 14.313], [0.06, 0.436, 12.46], [0.413, 1.919, 15.208], [1.406, 0.7, 16.688], [4.849, 2.358, 17.215], [10.105, 1.629, 17.644], [8.998, 0.832, 10.996], [2.117, 2.398, 18.057], [3.087, 0.237, 15.456], [4.926, 5.847, 19.067]]}, "notes_on_the_results": {"known_limit": "Where our DFT code holds a lanthanide's 4f shell in the core, it uses pslibrary's PAW files with an added f projector. That projector was set by agreement with VASP, so a repeat in VASP isn't wholly independent. "}, "run_times": ["melt and quench of 2 cells with the learned potential PET-MAD, 64 runs (164 atoms): 2,358 to 5,002 s each on 4 vCPUs (AMD EPYC, Intel Xeon).", "r²SCAN relaxation in our DFT code, 128 runs (164 atoms): 153 to 1,364 s each on 16 vCPUs (AMD EPYC, Intel Xeon).", "HSE06 single point in our DFT code, 4 runs (164 atoms): 832 to 1,126 s each on 16 vCPUs (AMD EPYC, Intel Xeon)."]}